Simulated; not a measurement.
{"formula": "Sr4Ta3VO12", "space_group": "Im-3m", "property": "plasma frequency and Fermi velocity", "method": {"name": "r²SCAN+U (U = 1 eV on V)", "program": "The DFT code and BoltzTraP2 26.3.1", "known_error": "In our tests on 28 metals, its plasma frequencies missed the measured ones by 13% in the median and were mostly too high, most of all in the magnets Fe and FeSn, at 1.7 and 2.6 times the measured."}, "notes": ["BoltzTraP2 interpolated the bands from 84 irreducible k-points. The sums over the Fermi surface are at 300 K, without spin–orbit coupling. The plasma frequency is Drude's, unscreened. All electrons are taken to have one mean free path λ, which isn't calculated. Correlations that make electrons heavier are left out.", "These figures depend on the U, and this method can leave a real Mott insulator metallic.", "These are the figures of the magnetic order that is given, and can change much with that order.", "The remaining notes are on the crystal's structure and ground state.", "r²SCAN+U can choose the wrong magnetic order, or give one to a crystal that really has none."], "caution": "The crystal's structure or ground state is in some doubt; see the notes after the results.", "values": {"plasma_frequency_eV": 2.25, "rms_fermi_velocity_1e5_m_per_s": 4.42, "resistivity_times_mean_free_path_1e-16_ohm_m2": 43.5, "spin_polarisation_of_current_percent": -100}, "structure": {"cell": {"a": 8.031}, "sites": [["Sr", "8c", 0.25, 0.25, 0.25], ["Ta", "6b", 0, 0.5, 0.5], ["V", "2a", 0, 0, 0], ["O", "12d", 0.25, 0, 0.5], ["O", "12e", 0.2564, 0, 0]], "relaxed_in": "r²SCAN+U (U = 1 eV on V)", "starting_structure": "a calculated one from the Alexandria database"}, "ground_state": {"method": "r²SCAN+U", "program": "dft", "energy_above_hull_meV_per_atom": 35, "magnetic_order": "ferromagnetic"}, "notes_on_the_results": {"notes": ["The mean plasma frequency is 0.00 eV for the majority spin and 2.25 eV for the minority spin, which add in squares. In these sums the two spins have 0.00 and 0.13 states per eV and atom. With one relaxation time, the current's spin polarisation is 100%, in favour of the minority spin.", "The remaining notes are on the crystal's structure and ground state.", "The crystal comes out as a metal with its U, which suits insulators: a U favours moments, and an order of charges or orbitals that would open a gap can be missed."]}, "run_times": {"this_property": ["r²SCAN+U single point with band energies, 3 runs (20 atoms, 7×7×7 k-mesh, spin-polarised): from 20 s (bands at 36 k-points) to 79 s (bands at 320 k-points) on 16 vCPUs (AMD EPYC), summing to 2.1 min.", "BoltzTraP2, band interpolation and Boltzmann transport, 2 runs (20 atoms, 6 bands): 4 s (36 irreducible k-points) and 4 s (84 irreducible k-points) on 4 vCPUs (AMD EPYC).", "Together these used 35 vCPU-minutes."]}}